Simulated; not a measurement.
{"formula": "OsCl3F", "space_group": "Pmma", "property": "refractive index and optical absorption", "method": {"name": "r²SCAN+rVV10 by independent particles, moved to HSE06's gap, without excitons, local fields, phonons or spin–orbit coupling", "program": "dft", "known_error": "We have no test on magnets, and in our tests on 54 other crystals with direct gaps over 1.2 eV, it missed the refractive index measured below the gap by 3% on average."}, "notes": ["Spin–orbit coupling, which is left out, may change the gap and this spectrum.", "The onsets share the error of HSE06's gap. In our one test on a magnet of a 4d or 5d metal HSE06's gap was about 2 eV wider than the measured one, and in 44 magnetic insulators of 3d metals it missed by 0.7 eV on average.", "The remaining notes are on the crystal's structure and ground state.", "Without a U, the gap in r²SCAN+rVV10 of a compound with moments on an open d shell can be several times too narrow.", "With spin–orbit coupling a gap in r²SCAN+rVV10 is usually too narrow, so it needn't be nearer the real one than the gap without.", "The magnetic orders were compared without spin–orbit coupling, which is strong on Os, and can change which is lowest.", "r²SCAN+rVV10 can choose the wrong magnetic order, or give one to a crystal that really has none."], "caution": "Some of these results are doubtful; see the notes after them.", "values": {"refractive_index_at_long_wavelengths": 2.18, "electronic_permittivity": 4.76, "refractive_index_at_589_nm": 2.37, "refractive_index_at_589_nm_by_polarisation": {"along a": 2.2, "along b": 2.48, "along c": 2.43}, "birefringence_at_long_wavelengths": 0.258, "birefringence_at_589_nm": 0.283, "abbe_number": null, "onset_of_direct_absorption_at_1_per_μm_eV": 2.29, "onset_above_band_gap_eV": 0.05, "onset_of_direct_absorption_at_10_per_μm_eV": 2.68, "direct_absorption_at_589_nm_per_μm": 0, "efficiency_of_an_ideal_solar_cell_0.5_μm_thick_by_direct_absorption_percent": 15.6}, "structure": {"cell": {"a": 7.122, "b": 3.555, "c": 8.088}, "sites": [["Os", "2e", 0.25, 0, 0.2234], ["Cl", "2e", 0.25, 0, 0.5004], ["Cl", "4j", 0.031, 0.5, 0.2143], ["F", "2e", 0.25, 0, 0.9881]], "relaxed_in": "r²SCAN+rVV10", "starting_structure": "a calculated one from the Open Quantum Materials Database"}, "ground_state": {"method": "r²SCAN+rVV10", "program": "dft", "energy_above_hull_meV_per_atom": 8, "magnetic_order": "antiferromagnetic"}, "notes_on_the_results": {"notes": ["Every transition is moved up by 1.14 eV, which makes the least direct gap 2.26 eV, as in HSE06. That is also its band gap, to within 0.02 eV.", "The transition across r²SCAN+rVV10's least direct gap is weak: its Kane energy 2|p|²/m is 0.10 eV, as a mean over polarisations (0.30 along a, 0.00 along b and 0.00 along c). The first transition at that point whose mean Kane energy is 1 eV or more lies 2.61 eV higher.", "Some polarisation reaches 1 per μm at 2.26 eV, and at 2.46 eV all of them do, a spread of 0.19 eV. By axis, it is first reached at 2.26 eV along a, 2.46 eV along b and 2.39 eV along c.", "Up to 9 eV, the mean ε₂, smoothed by 0.1 eV, has 6 peaks, of which the lowest in energy and the most prominent are 2.8 at 2.8 eV, 4.0 at 5.0 eV, 4.1 at 7.3 eV and 5.2 at 8.4 eV.", "The mean index rises by 0.2436 from 656 to 486 nm, for an Abbe number of 5.6, which doesn't count, since the crystal absorbs at or near those wavelengths.", "Sunlight (AM1.5G) offers 9.9 mA/cm² above the band gap of 2.24 eV, of which a film 500 nm thick on a mirror, with no reflection at its front, absorbs 8.7. With only the radiative loss of a perfect absorber with that gap, a film's efficiency would be 15.6%. That is as uncertain as the absorption near the edge.", "The shift exceeds the gap that it corrects, so the strength of the absorption near the edge is uncertain. Where that absorption is strong, the index is uncertain too, even at long wavelengths. In a magnet one shift for all transitions is crude, and those within an ion's own shell, which colour many such crystals, are missing. Local fields would lower the index and the absorption most for light polarised perpendicular to its chains. If p, d or f levels of Os form a band edge, spin–orbit coupling mixes them, which can brighten a weak or forbidden transition, though not one that parity forbids, and can shrink the spread between polarisations.", "The remaining notes are on the crystal's structure and ground state.", "By the formula's charges, its Os has four 5d electrons, and in an octahedron spin–orbit coupling usually leaves such an ion with no moment (J = 0). So the real crystal may well have no moments on Os, and no order of them. In our tests K₂OsBr₆ and Ba₂YIrO₆ kept their moments even with the coupling, though both are really non-magnetic (Warzanowski et al., doi:10.1103/PhysRevB.108.125120, 2023; and Hammerath et al., arXiv:1707.06027, 2017)."]}, "run_times": {"this_property": ["HSE06 single point with band energies (20 atoms, 3×3×3 k-mesh, bands at 7 k-points, spin-polarised): 55 s on 16 vCPUs (AMD EPYC).", "r²SCAN+rVV10 single point with independent-particle optics (20 atoms, 96 k-points, 48-point k-mesh for the optics, 187 bands, k·p interpolation between the k-points, spin-polarised): 57 s on 16 vCPUs (Intel Xeon).", "r²SCAN+rVV10 single point with independent-particle optics (20 atoms, 96 k-points, 1 k-point for the optics, 49 empty bands, spin-polarised): 34 s on 16 vCPUs (Intel Xeon).", "Together these used 39 vCPU-minutes."]}}